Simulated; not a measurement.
{"material": "amorphous SiO₂/largely crystalline HfO₂ with an oxide layer of 75% Ta and 25% Gd", "family": "dipole layers between amorphous silica and largely crystalline hafnia", "design": {"dopant": "Gd", "codopant": "Ta", "share": 75}, "added_cations_1e14_per_cm2": {"Gd": 1.81, "Ta": 5.44}, "method": "Learned potentials made this structure. NEP89 quenched the two films, and PET-MAD relaxed them, and then, with every mass set to 25 u, melted the middle of the stack at 5000 K, held it at 3200 K for 4.5 ps, cooled it to 1400 K in 9 ps and then to 100 K, and relaxed it. r²SCAN in VASP at 420 eV (PAW, Γ point, dipole correction) then relaxed it for up to 12 steps, towards 0.12 eV/Å. Atoms tagged 0 stayed where the potentials put them, and those tagged 2 moved as one body. A threshold shift is the vacuum step of a blank, which is the same stack with a layer of HfO₂, less this stack's. The learned potential is poor for open 4f shells, so it melted Y in place of Gd, and only the DFT relaxation tells the two apart. There Gd is trivalent, with its 4f electrons held in the core, so their levels are left out of the gap. Our DFT code has no PAW file of Eu, Gd or Yb with 4f in the core, so VASP calculated these cells. The undoped ones are our DFT code's.", "check_against_measurements": "This method missed its check: for six elements, differences between mean shifts were 0.32 V off, where 0.25 was allowed and predicting no change gives 0.44. That supports a large change's direction, and not its size. The other quantities are unchecked. Measured with Gd alone, in other stacks: about −0.35 V from a cap of unknown dose, though +0.11 V without the gate's silicon overlayer (Caraveo-Frescas et al., Applied Physics Letters, 2012).", "limits": "There is no silicon channel, gate metal or fixed charge, and the layer was put at the interface by hand. The potentials have no explicit long-range electrostatics. PET-MAD's energies favour large dipoles more than r²SCAN's do, so it probably exaggerates differences between layers. The slab's free faces can set its gap. The melt's height is fixed by an assumed volume for each oxide, which the added thickness mostly repeats.", "note": "This is one small glass. Its step scatters from glass to glass by 0.6 to 1.2 V, depending on the layer, so only the mean of many is a prediction. A state's shares are of its weight inside VASP's PAW spheres, and another division would give other shares.", "zero_of_the_shifts": "The blank only adds HfO₂ to HfO₂, which should shift nothing, yet its vacuum step lies 0.26 ± 0.05 V from that of the stack with no layer, for an unknown cause. So the zero of these shifts is unsure by about that much, and those from the blank were mostly more negative than the measured ones. This layer's mean shift is negative from the blank and positive from the stack with no layer, so the calculation doesn't show which way it moves a threshold.", "threshold_shift_of_all_cells_V": {"mean": -0.2, "standard_error": 0.069, "cells": 125, "mean_from_the_stack_with_no_layer": 0.067}, "r2SCAN": {"vacuum_step_hafnia_less_silica_eV": -1.322, "slab_gap_eV": 3.964, "highest_filled_state_shares": {"Si": 0.0, "O": 0.94, "Hf": 0.05, "Ta": 0.01, "Gd": 0.0}, "lowest_empty_state_shares": {"Si": 0.01, "O": 0.12, "Hf": 0.08, "Ta": 0.79, "Gd": 0.0}, "threshold_shift_V": -0.76, "largest_force_left_eV_per_angstrom": 0.142, "dopants": {"Gd": {"effective_coordination_number": 5.07, "oxygen_bond_angstrom": 2.275, "share_of_its_oxygens_on_Si": 0.23, "share_of_its_oxygens_on_Hf": 0.54}, "Ta": {"effective_coordination_number": 5.15, "oxygen_bond_angstrom": 1.949, "share_of_its_oxygens_on_Si": 0.19, "share_of_its_oxygens_on_Hf": 0.62}}, "Si_O_Si_bridges": 44, "oxygens_on_one_Si": 8, "O_O_bonds": 0}, "structure_from_the_learned_potentials": {"cell_angstrom": [10.5, 10.5, 30.0], "elements": "Si Si Si O O Si O Si O O O O O Si O Si O Si O O O Si O O Si O O O O O Si Si Si O Si Si O Si O O O O Si O Si O O O O O Si Si O O O Si Si O O O Si O O Si O O O O O O O O Hf O O O Hf O O O O O O O O O O O Hf Hf O O O O Hf O Hf Hf Hf Hf Hf O O O O Hf O Hf O Hf Hf O O O O Hf O O Hf O Hf Hf Hf O O Hf Hf O Hf Hf O O O O Hf O O O O O O O O O Ta O O O O O O Ta O O O O O O O Ta O O O O O Gd Ta Ta Ta Gd", "tags": "10000010011110101010001000001111110011000001101000111111111011110110100012221221221222211111122111212121121212221121112221122111221221211122122111111111111111111111111111", "positions_angstrom": [[6.013, 6.548, 13.191], [4.351, 6.326, 8.995], [2.448, 8.462, 8.146], [2.838, 4.144, 6.306], [7.627, 9.33, 5.448], [5.653, 1.527, 7.896], [5.394, 0.479, 9.065], [7.677, 0.293, 6.143], [6.146, 0.677, 6.576], [4.451, 6.094, 13.222], [9.997, 5.71, 14.48], [3.875, 6.164, 10.584], [3.009, 8.556, 16.948], [7.079, 5.138, 6.249], [6.644, 0.192, 12.415], [1.261, 4.443, 6.556], [2.318, 3.771, 10.236], [0.442, 7.311, 6.497], [6.014, 8.147, 12.809], [1.574, 8.473, 6.763], [0.241, 3.421, 5.755], [9.214, 2.897, 6.071], [8.247, 3.931, 11.388], [8.537, 1.519, 5.412], [8.112, 7.9, 6.078], [5.745, 7.101, 8.837], [7.882, 7.853, 7.699], [10.353, 6.924, 7.948], [10.459, 3.232, 10.537], [8.868, 9.369, 12.56], [0.238, 7.255, 9.505], [9.543, 7.999, 12.062], [7.96, 5.525, 11.399], [0.518, 5.823, 10.243], [7.291, 6.694, 8.688], [4.309, 4.074, 6.985], [8.764, 6.586, 12.33], [7.682, 0.372, 16.123], [3.362, 9.729, 8.494], [4.557, 2.524, 7.297], [8.149, 4.062, 5.687], [8.451, 0.153, 7.561], [8.473, 1.536, 8.429], [9.77, 8.127, 10.466], [4.058, 0.015, 9.784], [7.405, 5.312, 7.84], [1.504, 8.261, 9.44], [3.285, 7.091, 8.06], [7.002, 2.208, 8.499], [9.685, 7.836, 5.644], [5.421, 9.615, 12.447], [9.111, 2.556, 11.113], [8.098, 6.261, 9.974], [6.741, 4.315, 16.247], [8.964, 1.612, 12.43], [8.189, 0.281, 12.986], [2.979, 2.667, 11.222], [8.839, 1.414, 9.982], [8.215, 0.407, 14.591], [4.376, 4.826, 8.419], [3.677, 5.326, 11.999], [6.447, 5.679, 11.886], [4.103, 3.736, 11.856], [0.888, 4.305, 9.773], [0.984, 4.418, 8.176], [3.364, 1.402, 10.249], [4.419, 10.05, 13.685], [9.368, 2.627, 7.669], [0.423, 7.768, 12.882], [7.318, 6.586, 5.514], [1.026, 5.926, 5.918], [5.529, 4.662, 6.059], [10.217, 2.548, 16.532], [3.806, 6.442, 22.765], [6.293, 1.196, 24.524], [3.806, 9.941, 22.767], [6.251, 2.761, 20.495], [6.336, 6.442, 22.568], [1.088, 6.438, 22.589], [10.467, 4.591, 20.744], [6.292, 4.693, 24.522], [3.494, 1.188, 24.585], [7.911, 3.351, 19.53], [8.733, 8.19, 24.588], [1.048, 4.688, 24.545], [6.293, 8.198, 24.518], [9.062, 2.935, 22.773], [0.082, 8.05, 16.639], [0.714, 9.99, 20.376], [3.925, 4.923, 19.205], [4.291, 0.074, 18.284], [9.644, 4.49, 17.034], [7.655, 1.077, 20.984], [6.335, 9.949, 22.564], [2.345, 6.439, 24.168], [5.048, 3.115, 18.831], [1.262, 6.268, 20.52], [5.94, 6.128, 16.656], [10.18, 1.187, 23.068], [9.266, 4.795, 19.045], [7.586, 9.94, 24.152], [5.344, 4.724, 20.847], [1.09, 9.94, 22.587], [5.576, 6.286, 18.697], [8.202, 6.148, 19.923], [2.344, 2.938, 24.168], [3.636, 2.232, 16.771], [10.177, 4.687, 23.07], [0.278, 8.091, 20.973], [7.586, 6.44, 24.155], [2.345, 9.939, 24.169], [9.062, 9.938, 22.771], [9.587, 10.038, 19.234], [4.99, 1.202, 20.959], [6.337, 2.938, 22.565], [1.346, 2.881, 20.124], [1.572, 9.094, 18.765], [10.404, 1.356, 20.906], [7.585, 2.936, 24.154], [3.493, 8.189, 24.584], [4.924, 4.692, 23.049], [1.551, 7.204, 17.44], [6.426, 6.824, 20.396], [1.09, 2.933, 22.586], [3.808, 2.94, 22.769], [8.787, 1.372, 19.329], [6.224, 10.091, 20.473], [0.171, 6.377, 18.79], [4.923, 8.193, 23.046], [4.925, 1.191, 23.048], [2.746, 6.629, 19.237], [1.049, 8.19, 24.545], [8.732, 4.686, 24.586], [7.94, 6.409, 16.98], [10.178, 8.189, 23.07], [2.532, 4.496, 20.706], [2.047, 1.006, 19.49], [8.641, 1.335, 17.091], [1.049, 1.191, 24.545], [8.735, 1.186, 24.587], [6.18, 1.093, 16.099], [9.063, 6.439, 22.776], [3.492, 4.691, 24.583], [5.175, 7.751, 15.648], [3.752, 8.83, 15.16], [7.254, 8.577, 19.658], [4.509, 9.626, 11.08], [1.798, 5.802, 15.872], [3.777, 3.797, 14.793], [7.637, 9.426, 16.745], [6.92, 6.107, 14.467], [2.345, 10.474, 17.68], [8.957, 3.216, 15.04], [2.117, 5.432, 12.673], [4.114, 5.215, 17.109], [2.252, 2.001, 12.472], [5.122, 8.333, 20.984], [0.862, 0.847, 17.041], [2.254, 3.819, 18.314], [2.77, 4.064, 16.288], [6.673, 1.022, 18.838], [2.478, 7.825, 14.346], [2.987, 0.052, 15.711], [10.302, 2.768, 18.729], [1.38, 2.943, 15.469], [8.838, 8.199, 17.987], [5.173, 1.566, 17.638], [1.151, 6.402, 13.975], [8.412, 4.926, 15.527], [3.2, 1.755, 14.323]]}, "structure_after_r2SCAN": {"cell_angstrom": [10.5, 10.5, 30.0], "elements": "Si Si Si O O Si O Si O O O O O Si O Si O Si O O O Si O O Si O O O O O Si Si Si O Si Si O Si O O O O Si O Si O O O O O Si Si O O O Si Si O O O Si O O Si O O O O O O O O Hf O O O Hf O O O O O O O O O O O Hf Hf O O O O Hf O Hf Hf Hf Hf Hf O O O O Hf O Hf O Hf Hf O O O O Hf O O Hf O Hf Hf Hf O O Hf Hf O Hf Hf O O O O Hf O O O O O O O O O Ta O O O O O O Ta O O O O O O O Ta O O O O O Gd Ta Ta Ta Gd", "tags": "10000010011110101010001000001111110011000001101000111111111011110110100012221221221222211111122111212121121212221121112221122111221221211122122111111111111111111111111111", "positions_angstrom": [[6.043, 6.596, 13.16], [4.351, 6.326, 8.995], [2.448, 8.462, 8.146], [2.838, 4.144, 6.306], [7.627, 9.33, 5.448], [5.653, 1.527, 7.896], [5.398, 0.481, 9.061], [7.677, 0.293, 6.143], [6.146, 0.677, 6.576], [4.481, 6.156, 13.187], [10.064, 5.851, 14.473], [3.88, 6.168, 10.578], [3.136, 8.769, 16.946], [7.079, 5.138, 6.249], [6.722, 0.221, 12.377], [1.261, 4.443, 6.556], [2.347, 3.809, 10.22], [0.442, 7.311, 6.497], [6.069, 8.182, 12.746], [1.574, 8.473, 6.763], [0.241, 3.421, 5.755], [9.214, 2.897, 6.071], [8.293, 3.946, 11.388], [8.537, 1.519, 5.412], [8.112, 7.9, 6.078], [5.745, 7.101, 8.837], [7.882, 7.853, 7.699], [10.353, 6.924, 7.948], [10.501, 3.233, 10.532], [8.922, 9.388, 12.583], [0.234, 7.266, 9.501], [9.578, 8.029, 12.041], [7.997, 5.538, 11.395], [0.52, 5.838, 10.242], [7.291, 6.694, 8.688], [4.309, 4.074, 6.985], [8.802, 6.612, 12.315], [7.769, 0.526, 16.122], [3.362, 9.729, 8.494], [4.557, 2.524, 7.297], [8.149, 4.062, 5.687], [8.451, 0.153, 7.561], [8.473, 1.536, 8.429], [9.752, 8.153, 10.435], [4.06, 0.023, 9.776], [7.405, 5.312, 7.84], [1.506, 8.263, 9.439], [3.285, 7.091, 8.06], [7.002, 2.208, 8.499], [9.685, 7.836, 5.644], [5.487, 9.658, 12.408], [9.151, 2.57, 11.107], [8.11, 6.262, 9.965], [6.807, 4.468, 16.288], [9.037, 1.628, 12.422], [8.253, 0.31, 12.983], [2.97, 2.686, 11.203], [8.858, 1.429, 9.978], [8.285, 0.463, 14.585], [4.376, 4.826, 8.419], [3.684, 5.354, 12.004], [6.484, 5.678, 11.891], [4.092, 3.746, 11.884], [0.904, 4.325, 9.77], [0.984, 4.418, 8.176], [3.366, 1.412, 10.244], [4.508, 10.144, 13.636], [9.368, 2.627, 7.669], [0.498, 7.822, 12.792], [7.318, 6.586, 5.514], [1.026, 5.926, 5.918], [5.529, 4.662, 6.059], [10.327, 2.72, 16.499], [3.941, 6.716, 22.689], [6.428, 1.47, 24.448], [3.941, 10.216, 22.69], [6.382, 3.022, 20.436], [6.47, 6.717, 22.491], [1.223, 6.712, 22.512], [10.572, 4.85, 20.685], [6.427, 4.968, 24.445], [3.628, 1.463, 24.508], [8.052, 3.59, 19.494], [8.868, 8.464, 24.511], [1.182, 4.963, 24.468], [6.428, 8.473, 24.441], [9.197, 3.21, 22.696], [0.217, 8.315, 16.608], [0.83, 10.238, 20.32], [4.039, 5.178, 19.171], [4.434, 0.32, 18.261], [9.718, 4.645, 16.994], [7.762, 1.339, 20.921], [6.47, 10.224, 22.487], [2.48, 6.714, 24.091], [5.179, 3.389, 18.79], [1.367, 6.512, 20.454], [6.047, 6.321, 16.628], [10.315, 1.461, 22.991], [9.382, 5.018, 18.988], [7.721, 10.215, 24.076], [5.461, 5.001, 20.791], [1.224, 10.215, 22.51], [5.68, 6.552, 18.652], [8.295, 6.411, 19.764], [2.479, 3.212, 24.091], [3.721, 2.425, 16.748], [10.312, 4.961, 22.994], [0.379, 8.34, 20.897], [7.72, 6.714, 24.078], [2.479, 10.214, 24.092], [9.197, 10.212, 22.694], [9.716, 10.295, 19.191], [5.118, 1.481, 20.899], [6.472, 3.213, 22.488], [1.462, 3.116, 20.08], [1.697, 9.321, 18.75], [10.525, 1.616, 20.854], [7.72, 3.211, 24.077], [3.628, 8.464, 24.508], [5.059, 4.966, 22.972], [1.661, 7.435, 17.394], [6.545, 7.091, 20.342], [1.225, 3.208, 22.509], [3.943, 3.215, 22.692], [8.909, 1.609, 19.288], [6.319, 10.35, 20.409], [0.293, 6.582, 18.713], [5.058, 8.468, 22.97], [5.06, 1.466, 22.971], [2.851, 6.864, 19.183], [1.184, 8.465, 24.468], [8.866, 4.961, 24.509], [8.044, 6.596, 16.895], [10.313, 8.464, 22.993], [2.636, 4.753, 20.651], [2.162, 1.254, 19.457], [8.768, 1.493, 17.052], [1.184, 1.465, 24.468], [8.87, 1.46, 24.51], [6.298, 1.296, 16.057], [9.198, 6.713, 22.699], [3.627, 4.965, 24.506], [5.248, 7.891, 15.585], [3.824, 8.987, 15.131], [7.41, 8.842, 19.706], [4.553, 9.644, 11.061], [1.868, 5.975, 15.885], [3.902, 3.988, 14.789], [7.678, 9.602, 16.797], [6.942, 6.19, 14.45], [2.495, 10.694, 17.654], [9.045, 3.346, 15.02], [2.143, 5.475, 12.678], [4.214, 5.445, 17.079], [2.211, 2.049, 12.449], [5.235, 8.599, 20.912], [1.002, 1.061, 17.001], [2.379, 4.033, 18.292], [2.872, 4.265, 16.282], [6.796, 1.278, 18.792], [2.51, 7.976, 14.355], [3.132, 0.242, 15.682], [10.432, 2.986, 18.678], [1.471, 3.17, 15.439], [8.967, 8.375, 18.016], [5.306, 1.83, 17.598], [1.22, 6.522, 13.964], [8.47, 5.057, 15.509], [3.305, 1.958, 14.266]]}, "run_times": ["melt and quench of 2 cells with the learned potential PET-MAD, 64 runs (170 atoms): 2,797 to 6,468 s each on 4 vCPUs (AMD EPYC, Intel Xeon).", "r²SCAN relaxation in VASP, 127 runs (170 atoms): 1,144 to 11,300 s each on 16 vCPUs (AMD EPYC, Intel Xeon).", "HSE06 single point in VASP, 4 runs (170 atoms): 1,618 to 2,633 s each on 16 vCPUs (AMD EPYC)."]}